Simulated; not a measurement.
{"formula": "Sr2NiCuSb2", "space_group": "P-6m2", "property": "Bader charges", "method": {"name": "r²SCAN+rVV10, with Bader's analysis of the density", "program": "our DFT code", "known_error": "In our tests on over 100 crystals, our DFT code's and VASP's mean charges of an element differed by 0.01 e in the median, and by about 0.3 e at most, in perchlorates, where our DFT code's match a calculation with all the electrons."}, "notes": ["Sites are numbered by element in the order of the structure's list, and are given only where an element's atoms differ by 0.05 e or more.", "A Bader charge is not an oxidation state: in a salt it's usually smaller, and in an alloy it also counts how the atoms share the space.", "Our own script averages the atoms' charges, and gives any maximum of the density on a bond between two like atoms of a non-metal or metalloid to those atoms.", "Electrons between the atoms, as in an electride, count as an atom's unless the density has a maximum there.", "The values leave out spin–orbit coupling."], "structure": {"cell": {"a": 4.389, "c": 9.119}, "sites": [["Sr", "2g", 0, 0, 0.2468], ["Ni", "1c", "1/3", "2/3", 0], ["Cu", "1f", "2/3", "1/3", 0.5], ["Sb", "1d", "1/3", "2/3", 0.5], ["Sb", "1e", "2/3", "1/3", 0]], "relaxed_in": "r²SCAN+rVV10", "starting_structure": "a calculated one from the Open Quantum Materials Database"}, "values": {"mean_charges_e": {"Sr": 1.41, "Ni": -0.48, "Cu": -0.3, "Sb": -1.02}, "charges_of_unlike_sites_e": {"Sb1": -1.05, "Sb2": -0.99}, "mean_basin_volumes_Å3": {"Sr": 19.7, "Ni": 20.8, "Cu": 20.0, "Sb": 35.9}}, "ground_state": {"method": "r²SCAN+rVV10", "program": "our DFT code", "energy_above_hull_meV_per_atom": 40, "magnetic_order": "none"}, "run_times": {"this_property": ["Our DFT code, r²SCAN+rVV10 single point with Bader charges (6 atoms, 726 k-points, spin-polarised): 2.0 min on 4 vCPUs (AMD EPYC)."]}}